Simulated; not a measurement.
{"formula": "Tl2MnSiS4", "space_group": "P-1", "property": "orbital make-up of the electronic states", "method": {"name": "r²SCAN+rVV10, with Löwdin's projections of the states", "program": "our DFT code", "known_error": "In our tests on 61 crystals, our DFT code and VASP agreed within 0.05 eV on a centre and 1 point on a share nine times in ten, but another choice of orbitals often changes a share by 10 to 60% of itself, and typically moves a centre by 0.1 eV, or by 0.3 for an early metal's d and 0.7 for a metal's p."}, "notes": ["Our DFT code projects the states on free atoms' orbitals, made orthogonal by Löwdin's method, and our own script averages over energy, so counts and shares are approximate.", "A shell's centre is the mean energy of the middle 80% of its filled states, over all its element's atoms, and its marks are the means around their 10% and 90% points. Its count includes its share of the bonds, so a formally empty shell has one too.", "The shares of the highest filled and the lowest empty state are means over any states that are degenerate with them. Those within 0.3 eV can differ, since a flatter band nearby can outweigh that state.", "The rest of the states lies in shells that aren't named, such as most elements' outer s, or in no orbital, as between the atoms. Most metals' empty p shells aren't projected on, so their neighbours' counts and shares take in part of that weight.", "These states are calculated without spin–orbit coupling, which would split Tl 6p.", "The remaining notes are on the crystal's structure and ground state.", "Without a U, the gap in r²SCAN+rVV10 of a compound with moments on an open d shell can be several times too narrow.", "With spin–orbit coupling a gap in r²SCAN+rVV10 is usually too narrow, so it needn't be nearer the real one than the gap without.", "r²SCAN+rVV10 can choose the wrong magnetic order, or give one to a crystal that really has none."], "caution": "The crystal's structure or ground state is in some doubt; see the notes after the results.", "values": {"filled_shells": {"Tl 6s": {"electrons_per_atom": 1.9, "centre_eV": -4.32, "lower_mark_eV": -6.0, "upper_mark_eV": -1.1}, "Tl 6p": {"electrons_per_atom": 0.9, "centre_eV": null, "lower_mark_eV": null, "upper_mark_eV": -1.0}, "Mn 3d": {"electrons_per_atom": 5.3, "centre_eV": -2.49, "lower_mark_eV": -3.9, "upper_mark_eV": -0.6}, "Si 3p": {"electrons_per_atom": 2.2, "centre_eV": null, "lower_mark_eV": null, "upper_mark_eV": -3.3}, "S 3p": {"electrons_per_atom": 4.7, "centre_eV": -2.67, "lower_mark_eV": -5.5, "upper_mark_eV": -0.7}}, "shares_within_0.3_eV_of_the_valence_band_top_percent": {"S 3p": 61, "Mn 3d": 27, "Tl 6s": 5, "Tl 6p": 4, "the rest": 3}, "shares_within_0.3_eV_of_the_conduction_band_bottom_percent": {"Tl 6p": 42, "Mn 3d": 34, "S 3p": 7, "Si 3p": 3, "Tl 6s": 1, "the rest": 13}, "shares_of_the_highest_filled_state_percent": {"S 3p": 64, "Mn 3d": 22, "Tl 6s": 10, "Tl 6p": 1, "the rest": 2}, "shares_of_the_lowest_empty_state_percent": {"Tl 6p": 58, "Mn 3d": 15, "S 3p": 5, "Tl 6s": 3, "the rest": 19}}, "structure": {"cell": {"a": 5.916, "b": 7.028, "c": 11.106, "alpha": 77.24, "beta": 74.56, "gamma": 65.11}, "sites": [["Tl", "2i", 0.0832, 0.2125, 0.3935], ["Tl", "2i", 0.3109, 0.7121, 0.8937], ["Mn", "2i", 0.4266, 0.249, 0.7497], ["Si", "2i", 0.0744, 0.7504, 0.25], ["S", "2i", 0.006, 0.5531, 0.1548], ["S", "2i", 0.2581, 0.9383, 0.1197], ["S", "2i", 0.2861, 0.0518, 0.6545], ["S", "2i", 0.316, 0.5623, 0.3802]], "relaxed_in": "r²SCAN+rVV10", "starting_structure": "a calculated one from the Alexandria database"}, "ground_state": {"method": "r²SCAN+rVV10", "program": "our DFT code", "energy_above_hull_meV_per_atom": 25, "magnetic_order": "antiferromagnetic"}, "notes_on_the_results": {"notes": ["Part of Tl 6p lies far down, among the s bands, which pull its lower mark down to −13.3 eV, and can pull its centre too, which comes out at −4.31 eV, so neither is given as a value.", "Part of Si 3p lies far down, among the s bands, which pull its lower mark down to −12.8 eV, and can pull its centre too, which comes out at −7.29 eV, so neither is given as a value.", "Energies are from the valence-band top, and states are counted down to −12 eV, or −17 for Tl 6s, Tl 6p, Si 3p and S 3p. A shell may have gaps between its marks, so its centre is a mean and needn't be a level. Weight in a distant band can pull a mark far out, and the centre too.", "The remaining notes are on the crystal's structure and ground state.", "The crystal's structure is within 0.1 Å of space group C2/c.", "The crystal's relaxation began in space group Fddd with 16 atoms in the primitive cell, and didn't keep that symmetry.", "The ground state's band edges weren't searched for again with spin–orbit coupling, so its gap with that may be too wide."]}, "run_times": {"this_property": ["Our DFT code, r²SCAN+rVV10 single point with density of states (32 atoms, 36 k-points, 324-point k-mesh for the density of states, spin-polarised): 7.4 min on 16 vCPUs (Intel Xeon)."]}}